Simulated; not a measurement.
{"formula": "BaCo4Sn6", "space_group": "I-42m", "property": "electric field gradients and quadrupole couplings", "method": {"name": "r²SCAN", "program": "dft", "known_error": "In our tests on 74 crystals, none a known magnet or with a U, 83 quadrupole couplings lay typically 10% from the measured ones, but small ones can be far off, and in four salts with nearly degenerate d orbitals Fe's Mössbauer splittings were mostly 1.6 to 3 times too large."}, "notes": ["The gradients are for atoms at rest. Vzz is the tensor's principal value of largest size. A coupling is the size of eQVzz/h, for the isotope's tabulated quadrupole moment Q (Stone, IAEA, INDC(NDS)-0833, 2021). A site's number counts its element's sites in the structure's order.", "Spin–orbit coupling is left out, which can move the gradients at and beside Sn. In our tests it moved some heavy elements' by next to nothing, and Bi's in Bi₂Se₃ by over half.", "The gradients are those of the magnetic state, whose order, uneven filling of the orbitals or slight distortion can give a site a gradient or an asymmetry that the structure's symmetry forbids. Where it makes a site's atoms differ, the largest is given. An NQR line leaves out the hyperfine field of that order, which would split it.", "The remaining notes are on the crystal's structure and ground state.", "r²SCAN puts the magnetic metals Cr, Fe and Co too low in energy beside many of their compounds, so one that has been made can seem unstable, most of all where that element is among its competing phases. r²SCAN puts grey tin, the reference for Sn, about 0.1 eV per atom too far below white tin, the metal (against the real difference in Mehl et al., arXiv:2010.07168). So a metal's formation energy can be about 0.1 eV too high for each Sn atom, as our fit to measured intermetallics also finds, with a wide scatter. That changes its energy above the hull only where elemental Sn is a competing phase.", "r²SCAN can give a metal moments that are too large, or that the real one lacks, and can choose the wrong order."], "caution": "Some of these results are doubtful; see the notes after them.", "structure": {"cell": {"a": 6.846, "c": 9.353}, "sites": [["Ba", "2a", 0, 0, 0], ["Co", "8i", 0.1554, 0.1554, 0.4149], ["Sn", "4c", 0, 0.5, 0], ["Sn", "8i", 0.1885, 0.1885, 0.6986]], "relaxed_in": "r²SCAN", "starting_structure": "a calculated one from the Open Quantum Materials Database"}, "values": {"sites": {"Ba": {"Vzz_1e21_V_per_m2": 11.8, "asymmetry": 0.0, "isotope": "137Ba", "quadrupole_coupling_size_MHz": 67.3, "highest_NQR_line_MHz": 33.7}, "Co": {"Vzz_1e21_V_per_m2": -1.75, "asymmetry": 0.48, "Vzz_axis": "towards a neighbouring Sn", "isotope": "59Co", "quadrupole_coupling_size_MHz": 17.7, "highest_NQR_line_MHz": 3.71}, "Sn1": {"Vzz_1e21_V_per_m2": 16.6, "asymmetry": 0.02}, "Sn2": {"Vzz_1e21_V_per_m2": -23.8, "asymmetry": 0.31}}}, "ground_state": {"method": "r²SCAN", "program": "dft", "energy_above_hull_meV_per_atom": 142, "magnetic_order": "ferromagnetic"}, "notes_on_the_results": {"notes": ["By Löwdin's projections, Co's d orbitals hold 8.04 electrons, and dxy + dx²−y² − (dxz + dyz)/2 − dz² is +0.02, with z along the axis of Vzz. These counts move charge from anions to cations, so they compare only between sites with like neighbours, and to about 0.03 electron. A positive imbalance makes Vzz more positive, but uneven p orbitals, which aren't counted, often outweigh it.", "At Ba, Sn1 and Sn2, a coarser mesh of k-points may change the gradient by up to a quarter, or by 0.04 × 10²¹ V/m² where it is small."]}, "run_times": {"this_property": ["r²SCAN single point with electric field gradients, 2 runs (11 atoms, spin-polarised): 46 s (432 k-points) and 87 s (10×10×10 k-mesh) on 16 vCPUs (Intel Xeon).", "r²SCAN single point (11 atoms, 8×8×8 k-mesh, spin-polarised): 54 s on 16 vCPUs (AMD EPYC).", "Together these used 50 vCPU-minutes."]}}